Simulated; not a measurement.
{"formula": "Li2WO3(TeO3)", "space_group": "P2_1/c", "property": "the gap and the moments in HISS, a hybrid with two range separations", "method": {"name": "a middle-range hybrid, starting from the crystal as relaxed in r²SCAN", "program": "dft", "run_in": "HISS", "in_general": "HISS has exact exchange only at middle range (Lucero et al., 2012). Spin–orbit coupling and zero-point motion are left out. Allowing for those, in our tests it usually beat HSE06 in main-group semiconductors above 1.5 eV (tetrahedral ones mostly within 0.3), copper and silver halides, and wide-gap ionic crystals, though there it stays too narrow. Narrower gaps were too wide, and transition-metal oxides' by up to 3 eV. The DFT code gives the levels and the moments, and our own scripts find the band edges among them.", "caveats": ["The authors of HISS fitted its three parameters partly to the band gaps of a small set of solids, and this crystal may have been among them."]}, "notes": ["The DFT code calculated the crystal as relaxed in r²SCAN, with no atom moved, in HISS, which has exact exchange only at middle range, on PBE: at most 36%, where two electrons are 0.8 Å apart, and none where they meet or are far apart."], "values": {"band_gap_by_HISS_in_eV": 5.55, "excess_of_the_least_direct_gap_over_the_band_gap_by_HISS_in_eV": 0.01}, "structure": {"cell": {"a": 5.39, "b": 12.977, "c": 8.507, "beta": 124.83}, "sites": [["Li", "4e", 0.0423, 0.0674, 0.2391], ["Li", "4e", 0.262, 0.1449, 0.0192], ["W", "4e", 0.4756, 0.0926, 0.7567], ["Te", "4e", 0.1805, 0.7041, 0.932], ["O", "4e", 0.1582, 0.0564, 0.7629], ["O", "4e", 0.1928, 0.6924, 0.7092], ["O", "4e", 0.2214, 0.2486, 0.6917], ["O", "4e", 0.3058, 0.0211, 0.1622], ["O", "4e", 0.314, 0.0928, 0.5087], ["O", "4e", 0.3299, 0.6569, 0.4678]], "relaxed_in": "r²SCAN", "starting_structure": "a measured one from the Crystallography Open Database"}, "notes_on_the_results": {"notes": ["Band gap (HISS): 5.55 eV, indirect, from Γ to a point near k = (0.02, 0.06, −0.41). The least direct gap is 5.56 eV, at Γ. r²SCAN's own gap is 4.02 eV, and its least direct gap is 4.04 eV. Here k is in the reciprocal axes of the conventional cell."]}, "run_times": {"this_calculation": ["HISS single point with band energies (40 atoms, 12 k-points, bands at 7 k-points): 4.0 min on 16 vCPUs (AMD EPYC)."]}}